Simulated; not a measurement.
{"formula": "Ba21Al40", "space_group": "P31m", "property": "Bader charges", "method": {"name": "r²SCAN, with Bader's analysis of the density", "program": "our DFT code", "known_error": "In our tests on over 100 crystals, our DFT code's and VASP's mean charges of an element differed by 0.01 e in the median, and by about 0.3 e at most, in perchlorates, where our DFT code's match a calculation with all the electrons."}, "notes": ["Sites are numbered by element in the order of the structure's list, and are given only where an element's atoms differ by 0.05 e or more.", "A Bader charge is not an oxidation state: in a salt it's usually smaller, and in an alloy it also counts how the atoms share the space.", "Our own script averages the atoms' charges, and gives any maximum of the density on a bond between two like atoms of a non-metal or metalloid to those atoms.", "Electrons between the atoms, as in an electride, count as an atom's unless the density has a maximum there."], "structure": {"cell": {"a": 10.588, "c": 17.35}, "sites": [["Ba", "1a", 0, 0, 0], ["Ba", "1a", 0, 0, 0.2161], ["Ba", "2b", "1/3", "2/3", 0.0012], ["Ba", "2b", "1/3", "2/3", 0.2173], ["Ba", "3c", 0.3218, 0, 0.7153], ["Ba", "3c", 0.328, 0, 0.3214], ["Ba", "3c", 0.3326, 0, 0.93], ["Ba", "3c", 0.6647, 0, 0.4299], ["Ba", "3c", 0.6717, 0, 0.642], ["Al", "1a", 0, 0, 0.4263], ["Al", "1a", 0, 0, 0.6278], ["Al", "1a", 0, 0, 0.7907], ["Al", "2b", "1/3", "2/3", 0.4207], ["Al", "2b", "1/3", "2/3", 0.6701], ["Al", "3c", 0.1979, 0, 0.5289], ["Al", "3c", 0.4905, 0, 0.1102], ["Al", "3c", 0.6654, 0, 0.2238], ["Al", "3c", 0.6718, 0, 0.9956], ["Al", "3c", 0.754, 0, 0.8455], ["Al", "6d", 0.1548, 0.3333, 0.112], ["Al", "6d", 0.1652, 0.5017, 0.5382], ["Al", "6d", 0.1865, 0.6652, 0.8111]], "relaxed_in": "r²SCAN", "starting_structure": "a measured one from the Crystallography Open Database"}, "values": {"mean_charges_e": {"Ba": 1.06, "Al": -0.56}, "charges_of_unlike_sites_e": {"Ba1": 1.05, "Ba2": 1.03, "Ba3": 1.03, "Ba4": 1.04, "Ba5": 1.06, "Ba6": 1.18, "Ba7": 1.07, "Ba8": 1.04, "Ba9": 1.03, "Al1": -0.73, "Al2": -0.57, "Al3": -0.44, "Al4": -0.85, "Al5": -0.48, "Al6": -0.53, "Al7": -0.45, "Al8": -0.83, "Al9": -0.61, "Al10": -0.41, "Al11": -0.5, "Al12": -0.49, "Al13": -0.59}, "mean_basin_volumes_Å3": {"Ba": 28.8, "Al": 27.0}}, "ground_state": {"method": "r²SCAN", "program": "our DFT code", "energy_above_hull_meV_per_atom": 0, "magnetic_order": "none"}, "run_times": {"this_property": ["Our DFT code, r²SCAN single point with Bader charges (61 atoms, 75 k-points): 82 s on 16 vCPUs (AMD EPYC)."]}}